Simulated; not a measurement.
{"formula": "Mg3Ni7B2", "space_group": "R-3m", "property": "Bader charges", "method": {"name": "r²SCAN, with Bader's analysis of the density", "program": "our DFT code", "known_error": "In our tests on over 100 crystals, our DFT code's and VASP's mean charges of an element differed by 0.01 e in the median, and by about 0.3 e at most, in perchlorates, where our DFT code's match a calculation with all the electrons."}, "notes": ["Sites are numbered by element in the order of the structure's list, and are given only where an element's atoms differ by 0.05 e or more.", "A Bader charge is not an oxidation state: in a salt it's usually smaller, and in an alloy it also counts how the atoms share the space.", "Our own script averages the atoms' charges, and gives any maximum of the density on a bond between two like atoms of a non-metal or metalloid to those atoms.", "Electrons between the atoms, as in an electride, count as an atom's unless the density has a maximum there."], "structure": {"cell": {"a": 4.881, "c": 20.262}, "sites": [["Mg", "3a", 0, 0, 0], ["Mg", "6c", 0, 0, 0.1438], ["Ni", "3b", 0, 0, 0.5], ["Ni", "18h", 0.1659, 0.8341, 0.4017], ["B", "6c", 0, 0, 0.3332]], "relaxed_in": "r²SCAN", "starting_structure": "a calculated one, made by putting other elements into a structure from the Materials Project or the Crystallography Open Database and relaxing it with the learned potential PET-OMat"}, "values": {"mean_charges_e": {"Mg": 1.6, "Ni": -0.61, "B": -0.26}, "charges_of_unlike_sites_e": {"Mg1": 1.63, "Mg2": 1.58, "Ni1": -0.78, "Ni2": -0.58}, "mean_basin_volumes_Å3": {"Mg": 5.8, "Ni": 15.2, "B": 7.8}}, "ground_state": {"method": "r²SCAN", "program": "our DFT code", "energy_above_hull_meV_per_atom": 0, "magnetic_order": "none"}, "run_times": {"this_property": ["Our DFT code, r²SCAN single point with Bader charges (12 atoms, 700 k-points): 43 s on 4 vCPUs (AMD EPYC)."]}}